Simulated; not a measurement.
{"formula": "LuFe2", "space_group": "Fd-3m", "property": "relaxed structure and ground state", "method": {"name": "MS2", "program": "VASP 6.6.1", "in_general": "The crystal is relaxed with density functional theory in VASP, a plane-wave PAW code, using MS2, a meta-GGA functional, with spin. DFT starts from a learned potential's guess (PET-MAD or PET-OMat) where that lies near the starting structure, and from the starting structure too where the guess goes far. A few collinear magnetic orders are tried wherever a moment survives, and the relaxation keeps the starting symmetry unless such an order lowers it. All this is at 0 K, for perfectly ordered crystals, without zero-point energy, spin–orbit coupling, a Hubbard U or long-range dispersion forces. VASP gives the energies, forces and stresses, and our own optimiser moves the atoms and the cell, with the stress corrected for the finite cutoff. In our tests, runs on one structure settled in states up to 0.17 eV per atom apart, and volumes were up to 8% too small.", "caveats": ["In our tests on magnetic metals, MS2's runs in VASP on one structure settled in states up to 0.17 eV per atom apart."]}, "values": {"volume_Å3_per_atom": 14.61, "density_g_per_cm3": 10.86, "formation_energy_eV_per_atom": -0.063, "band_gap_eV": 0.0, "magnetic_order": "ferromagnetic", "net_spin_moment_μB_per_formula_unit": 3.12, "largest_atomic_spin_moment_μB": 1.86}, "structure": {"origin_choice": 2, "cell": {"a": 7.052}, "sites": [["Lu", "8a", 0.125, 0.125, 0.125], ["Fe", "16d", 0.5, 0.5, 0.5]], "relaxed_in": "MS2", "starting_structure": "a calculated one from the Materials Project", "before_relaxation": {"space_group": "Fd-3m", "origin_choice": 2, "cell": {"a": 7.204}, "sites": [["Lu", "8a", 0.125, 0.125, 0.125], ["Fe", "16d", 0.5, 0.5, 0.5]]}}, "notes_on_the_results": {"notes": ["Relaxed LuFe₂: space group Fd-3m, 6 atoms in the primitive cell, 14.61 Å³ per atom, 10.86 g/cm³", "Neighbours: Lu has 12 Fe at 2.92 Å and 4 Lu at 3.05 Å. Fe has 6 Fe at 2.49 Å and 6 Lu at 2.92 Å [icosahedron].", "Formation energy: −0.063 eV per atom, from hcp Lu (space group P6_3/mmc) and ferromagnetic bcc Fe (space group Im-3m).", "Magnetism: ferromagnetic, with a net moment of 3.12 μB per formula unit (μ₀M = 0.828 T). The moments within atomic spheres, whose radii are about 0.4 of each atom's shortest bond and so grow with it, are Lu −0.26, Fe 1.86 μB. The opposed moments on Lu are too small to count in the order's name, and over 0.5 μB they would make it ferrimagnetic.", "This is the lowest state found from 11 collinear starts. On the structure relaxed from parallel spins, rougher runs with fewer k-points give the states these energies in meV per Fe, by the share of Fe–Fe pairs that are opposed: parallel, 0; 1/3 at 2.49 Å and 2/3 at 4.32 Å, +43; 1/4 at 2.49 Å and half at 4.32 Å, +57; 2/3 at 2.49 Å and 2/3 at 4.32 Å, +122. With each relaxed and with the full k-points, the best other state lies 33 meV per Fe higher. The list leaves out further states, from +139 up.", "Band gap (MS2): none, so it is a metal. The density of states at the Fermi level, averaged over about 0.1 eV, is 0.82 per eV per atom. Its spin polarisation is 25%, in favour of the minority spin."]}, "run_times": {"this_calculation": ["VASP, MS2 single point, 11 runs: from 3.0 min (6 atoms, 4×4×4 k-mesh, spin-polarised, light settings) to 1.9 h (12 atoms, 108 k-points, spin-polarised, light settings) on 4 vCPUs (AMD EPYC), summing to 5.1 h.", "VASP, MS2 single point, 5 runs (12 atoms, spin-polarised): from 15 min (108 k-points, light settings) to 4.1 h (256 k-points) on 16 vCPUs, summing to 5.3 h.", "The learned potential PET-OMat, finite-difference Hessian to precondition DFT's relaxation, 3 runs: from 8 s (6 atoms) to 11 s (12 atoms) on 4 vCPUs (AMD EPYC), summing to 30 s.", "VASP, MS2 relaxation, 3 runs (spin-polarised): from 12 min (6 atoms, 6×6×6 k-mesh, 3 steps) to 98 min (12 atoms, 108 k-points, 7 steps) on 16 vCPUs, summing to 2.6 h.", "VASP, MS2 single point with band energies (6 atoms, 8×8×8 k-mesh, bands at 68 k-points, spin-polarised): 7.7 min on 16 vCPUs (AMD EPYC).", "Together these used 148 vCPU-hours."]}}